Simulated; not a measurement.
{"formula": "FeRh6Ga5", "space_group": "Cmmm", "property": "plasma frequency and Fermi velocity", "method": {"name": "r²SCAN", "program": "The DFT code and BoltzTraP2 26.3.1", "known_error": "In our tests on 28 metals, its plasma frequencies missed the measured ones by 13% in the median and were mostly too high, most of all in the magnets Fe and FeSn, at 1.7 and 2.6 times the measured."}, "notes": ["BoltzTraP2 interpolated the bands from 1977 irreducible k-points. The sums over the Fermi surface are at 300 K, without spin–orbit coupling. The plasma frequency is Drude's, unscreened. All electrons are taken to have one mean free path λ, which isn't calculated. Correlations that make electrons heavier are left out.", "These are the figures of the magnetic order that is given, and can change much with that order.", "The remaining notes are on the crystal's structure and ground state.", "r²SCAN can give a metal moments that are too large, or that the real one lacks, and can choose the wrong order."], "structure": {"cell": {"a": 4.239, "b": 12.746, "c": 5.985}, "sites": [["Fe", "2a", 0, 0, 0], ["Rh", "4l", 0, 0.5, 0.2529], ["Rh", "8n", 0, 0.1679, 0.2506], ["Ga", "2d", 0, 0, 0.5], ["Ga", "4i", 0, 0.337, 0], ["Ga", "4j", 0, 0.3334, 0.5]], "relaxed_in": "r²SCAN", "starting_structure": "a calculated one from the Alexandria database"}, "values": {"plasma_frequency_eV": 2.44, "rms_fermi_velocity_1e5_m_per_s": 3.11, "resistivity_times_mean_free_path_1e-16_ohm_m2": 29.3, "lowest_plasma_frequency_eV": 1.89, "highest_plasma_frequency_eV": 2.91, "resistivity_times_mean_free_path_along_best_axis_1e-16_ohm_m2": 23.9, "resistivity_times_mean_free_path_along_worst_axis_1e-16_ohm_m2": 42.3}, "ground_state": {"method": "r²SCAN", "program": "dft", "energy_above_hull_meV_per_atom": 0, "magnetic_order": "antiferromagnetic"}, "notes_on_the_results": {"notes": ["The plasma frequency is 2.91 eV along a, 2.43 along c and 1.89 along b, with a root mean square of 2.44. On their own k-mesh, these sums have 0.32 states per eV and atom at the Fermi level.", "The resistivity times λ is 23.9 × 10⁻¹⁶ Ω m² along a, 27.0 along c and 42.3 along b, with a harmonic mean of 29.3."]}, "run_times": {"this_property": ["r²SCAN single point with band energies, 21 runs (24 atoms, 270 k-points, spin-polarised): from 44 s (bands at 50 k-points) to 2.7 min (bands at 288 k-points) on 16 vCPUs (AMD EPYC), summing to 34 min.", "BoltzTraP2, band interpolation and Boltzmann transport, 5 runs (24 atoms, 22 bands): from 7 s (50 irreducible k-points) to 37 s (1,977 irreducible k-points) on 4 vCPUs (AMD EPYC), summing to 70 s.", "Together these used 9.2 vCPU-hours."]}}